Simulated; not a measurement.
{"fragment": "N", "formula": "N", "covered_by": "NH*, 16 in the cell, or 14.4 a nm²", "face": "Mo(321)", "about": "Part of a network of reactions for the thermal atomic layer deposition of Mo on itself. The slab was cut from the crystal at rev-vdW-DF2's lattice (a = 3.149 Å), and is 8.2 Å thick, with its lowest 45% of atoms held. It has narrow (110) terraces, between close-packed steps. In rev-vdW-DF2's tests of this slab with Cl, CO and an adatom, a finer k-mesh than the energies' moved an energy of adsorption by up to 0.02 eV (0.9%), a wider cell (where the site was the same) by 0.010 eV (0.5%), and more held layers by 0.007 eV (0.4%), where the percentages are of those energies' mean size.", "method": "Plane-wave PAW DFT in our DFT code. rev-vdW-DF2 made the structures and vibrations, from starts that learned potentials proposed, and r²SCAN+rVV10, optB88-vdW and RPBE are single points on those structures. optB88-vdW is close kin to rev-vdW-DF2, so their agreement shows little. RPBE has no dispersion, so it binds large fragments too weakly, to the slab and to each other. A star marks what is adsorbed. Energies are electronic, with no zero-point energy unless they say so. PET-MAD ran with D3 dispersion. The slab is Mo66, with its lowest 30 atoms held, in a cell of 1.11 nm² by 25 Å, with a dipole correction. Its k-mesh is 2×2 shifted for structures and 3×3 for energies, which are extrapolated from a Gaussian smearing of 0.2 eV. Each energy had a search for lower electronic states. rev-vdW-DF2's also tested for a magnet, and the other methods have spin only where it found one. In a bond or a structure the slab's atoms are marked (s) and the layer's (l), and z is from the slab's highest atom under the layer alone. Atoms count as bonded within 1.22 times the sum of their covalent radii plus 0.1 Å, and hollows of different stacking aren't told apart. Wavenumbers are with the slab held still, so by the reduced mass the stretch of a bond to one of its atoms is too low, by up to about half where that atom is much the lighter. The layer is held still too, so the stretch of a heavy atom's bond to one of its light atoms can be several times too low. The layer's copies are spectators, and whatever the equation names is added to them. Every structure has that same count, which stay whole on the slab but are arranged anew, and its energy is taken against the layer alone, as its own search arranged it, which needn't be the lowest way. What is added can squeeze the spectators into the rest of a small cell, which can cost more than on a wide face at this coverage. Only a metal atom that is added, bare or in a complex, may bond to spectators, and not if one of its ligands is their like. Any other bond to one counts as another species, and so as another step. Whether such a layer would form, or last at a process's temperature, isn't tested here.", "the_layer_alone_in_rev-vdW-DF2": {"copies_by_their_bonds": {"N to 3 Mo": 6, "N to 4 Mo": 6, "N to 2 Mo": 4}}, "known_errors": ["Against 9 binding energies of H, O and small molecules on Ru, Rh and Ir, derived from measurements, the mean absolute error was 0.33 eV (29% of the mean size) in rev-vdW-DF2, 0.49 (43%) in r²SCAN+rVV10, 0.33 (29%) in optB88-vdW and 0.29 (25%) in RPBE. In rev-vdW-DF2, all of them were too strong. RPBE's error is mostly that of NH₃ and two alkanes, which it binds too weakly or not at all. In rev-vdW-DF2, 7 differences between them of over 0.2 eV (0.61 on average) were 25% off, and 100% had the right sign. So rev-vdW-DF2 missed our pass mark (0.2 eV and 25%, with differences under 50% off and 85% right in sign). Trends between faces are barely tested. No measured case had a halogen, a precursor or a large ligand, or was on Mo or a compound.", "That check is of clean faces. Among spectators only two values were checked, water's binding among O on Ru and CO's barrier to burning among O on Rh (with 0.44 of a layer, against the measured 0.5), and the mean absolute error was 0.18 eV (20% of the mean size) in rev-vdW-DF2, 0.33 (37%) in r²SCAN+rVV10, 0.18 (21%) in optB88-vdW and 0.27 (30%) in RPBE. These are too few for a pass.", "A lower arrangement may exist. A fragment that is no step's reactant has seldom had such a start.", "Of 161 random states and tops on covered faces, a search twice as long from another seed found one lower by over 0.1 eV for 29 (18%), by 1.12 eV at most, and only a higher one for 25. It found one for 1 of the 2 that had none.", "In 14 random cases with no spin in the narrower cells, VASP's r²SCAN+rVV10 gave the saddles' heights over their two ends within 0.008 eV of this program's on average (1.0% of their mean size), and 0.04 eV at worst."], "search": "The learned potential PET-MAD relaxed 68 starts, and then 32 changes to the lowest. Some were set aside, as it bonded to a spectator (9 starts); a spectator broke up (5 starts); two spectators came within bonding distance (4 starts). Another learned potential relaxed the lowest again. DFT relaxed 3 of the proposed structures.", "reaction": "NH3(g) → N* + 1.5 H2(g)", "its_energy_eV": {"covered": {"rev-vdW-DF2": -0.18, "r²SCAN+rVV10": -0.09, "optB88-vdW": -0.24, "RPBE": 0.12, "range": "0.36 eV, 229% of their mean size (0.15 eV without RPBE)", "signs": "differ, but only by RPBE's"}, "clean": {"rev-vdW-DF2": -0.85, "r²SCAN+rVV10": -0.86, "optB88-vdW": -0.89, "RPBE": -0.5}}, "rise_from_the_clean_face_eV": {"rev-vdW-DF2": 0.67, "r²SCAN+rVV10": 0.77, "optB88-vdW": 0.65, "RPBE": 0.62, "range": "0.15 eV, 22% of their mean size (0.12 eV without RPBE)", "signs": "agree"}, "in_rev-vdW-DF2": {"bonded": "N to 4 Mo", "bonded_on_the_clean_face": "N to 3 Mo", "bonds_to_the_slab_Å": {"N1–Mo(s)": [2.02, 2.05, 2.11, 2.15]}, "bader_charge_e": -1.23, "work_function_eV": {"the_layer_alone": 3.25, "with_it": 3.25}, "wavenumbers_cm-1": "470 512 590", "to_the_nearest_spectators_Å": ["N1–N(l) 2.69", "N1–N(l) 2.76", "N1–N(l) 2.84"], "structure_Å": "N1 0.00 0.00 -0.40; Mo(s) 0.78 -1.11 -1.90; Mo(s) -1.23 0.76 -1.86; Mo(s) 1.58 1.36 -0.95; Mo(s) -1.45 -1.52 -0.17; N(l) 1.96 -1.84 -0.37; N(l) -1.91 1.99 -0.36; N(l) -2.21 -0.43 1.33"}, "run_times": ["a search for a fragment's layers with the learned potential PET-MAD (114 atoms): 2,376 s on 16 vCPUs (AMD EPYC).", "anneals by molecular dynamics, and relaxations with a learned potential, and not DFT (98 atoms): 132 s on one shared H100.", "relaxations with a learned potential, and not DFT, 2 runs (98 to 99 atoms): 1 to 2 s each on one shared H100.", "rev-vdW-DF2 relaxation of a slab in our DFT code, 8 runs (98 to 99 atoms): 73 to 211 s each on 16 vCPUs (AMD EPYC, Intel Xeon).", "rev-vdW-DF2 single point on a slab in our DFT code, with a search for lower electronic states, 3 runs (98 to 99 atoms): 36 to 405 s each on 16 vCPUs (AMD EPYC).", "a search for a fragment's poses with the learned potential PET-MAD (67 atoms): 57 s on 16 vCPUs (AMD EPYC).", "a search for a fragment's poses among spectators with the learned potential PET-MAD (99 atoms): 344 s on 16 vCPUs (Intel Xeon).", "r²SCAN+rVV10 single point on a slab in our DFT code, with a search for lower electronic states, 2 runs (98 to 99 atoms): 230 to 649 s each on 16 vCPUs (AMD EPYC, Intel Xeon).", "optB88-vdW single point on a slab in our DFT code, with a search for lower electronic states, 2 runs (98 to 99 atoms): 75 to 113 s each on 16 vCPUs (AMD EPYC, Intel Xeon).", "RPBE single point on a slab in our DFT code, with a search for lower electronic states, 2 runs (98 to 99 atoms): 56 to 75 s each on 16 vCPUs (AMD EPYC).", "rev-vdW-DF2 force constants of an adsorbate by finite differences in our DFT code (99 atoms): 202 s on 16 vCPUs (Intel Xeon)."]}